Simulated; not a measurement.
{"formula": "Ba2Ag3In6", "space_group": "P-62m", "property": "plasma frequency and Fermi velocity", "method": {"name": "r²SCAN", "program": "The DFT code and BoltzTraP2 26.3.1", "known_error": "In our tests on 28 metals, its plasma frequencies missed the measured ones by 13% in the median and were mostly too high, most of all in the magnets Fe and FeSn, at 1.7 and 2.6 times the measured."}, "notes": ["BoltzTraP2 interpolated the bands from 176 irreducible k-points. The sums over the Fermi surface are at 300 K, without spin–orbit coupling. The plasma frequency is Drude's, unscreened. All electrons are taken to have one mean free path λ, which isn't calculated. Correlations that make electrons heavier are left out."], "values": {"plasma_frequency_eV": 2.98, "rms_fermi_velocity_1e5_m_per_s": 4.9, "resistivity_times_mean_free_path_1e-16_ohm_m2": 28.8, "lowest_plasma_frequency_eV": 2.31, "highest_plasma_frequency_eV": 3.99, "resistivity_times_mean_free_path_along_best_axis_1e-16_ohm_m2": 14.9, "resistivity_times_mean_free_path_along_worst_axis_1e-16_ohm_m2": 54.1}, "structure": {"cell": {"a": 8.724, "c": 4.643}, "sites": [["Ba", "2c", "1/3", "2/3", 0], ["Ag", "3g", 0.3686, 0, 0.5], ["In", "3f", 0.1955, 0, 0], ["In", "3g", 0.6952, 0, 0.5]], "relaxed_in": "r²SCAN", "starting_structure": "a calculated one from the Alexandria database"}, "ground_state": {"method": "r²SCAN", "program": "dft", "energy_above_hull_meV_per_atom": 60, "magnetic_order": "none"}, "notes_on_the_results": {"notes": ["The plasma frequency is 2.31 eV in the ab plane and 3.99 along c, with a root mean square of 2.98. On their own k-mesh, these sums have 0.39 states per eV and atom at the Fermi level.", "The resistivity times λ is 54.1 × 10⁻¹⁶ Ω m² in the ab plane and 14.9 along c, with a harmonic mean of 28.8."]}, "run_times": {"this_property": ["r²SCAN single point with band energies (11 atoms, 225 k-points, bands at 36 k-points): 33 s on 4 vCPUs (AMD EPYC).", "r²SCAN single point with band energies, 4 runs (11 atoms, 225 k-points): from 15 s (bands at 80 k-points) to 44 s (bands at 320 k-points) on 16 vCPUs (AMD EPYC), summing to 2.1 min.", "BoltzTraP2, band interpolation and Boltzmann transport, 3 runs (11 atoms, 7 bands): from 6 s (80 irreducible k-points) to 7 s (176 irreducible k-points) on 4 vCPUs (AMD EPYC), summing to 20 s.", "Together these used 38 vCPU-minutes."]}}